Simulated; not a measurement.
{"formula": "Sc3Te2Se", "space_group": "C2/m", "property": "plasma frequency and Fermi velocity", "method": {"name": "r²SCAN", "program": "The DFT code and BoltzTraP2 26.3.1", "known_error": "In our tests on 28 metals, its plasma frequencies missed the measured ones by 13% in the median and were mostly too high, most of all in the magnets Fe and FeSn, at 1.7 and 2.6 times the measured."}, "notes": ["BoltzTraP2 interpolated the bands from 595 irreducible k-points. The sums over the Fermi surface are at 300 K, without spin–orbit coupling. The plasma frequency is Drude's, unscreened. All electrons are taken to have one mean free path λ, which isn't calculated. Correlations that make electrons heavier are left out."], "values": {"plasma_frequency_eV": 1.89, "rms_fermi_velocity_1e5_m_per_s": 2.81, "resistivity_times_mean_free_path_1e-16_ohm_m2": 44.4, "lowest_plasma_frequency_eV": 1.4, "highest_plasma_frequency_eV": 2.26, "resistivity_times_mean_free_path_along_best_axis_1e-16_ohm_m2": 32.6, "resistivity_times_mean_free_path_along_worst_axis_1e-16_ohm_m2": 71.3}, "structure": {"cell": {"a": 7.031, "b": 12.196, "c": 7.049, "beta": 109.4}, "sites": [["Sc", "4i", 0.209, 0, 0.7118], ["Sc", "8j", 0.2454, 0.1794, 0.2784], ["Te", "2a", 0, 0, 0], ["Te", "2d", 0, 0.5, 0.5], ["Te", "4g", 0, 0.3417, 0], ["Se", "4h", 0, 0.1691, 0.5]], "relaxed_in": "r²SCAN", "starting_structure": "a calculated one from the Alexandria database"}, "ground_state": {"method": "r²SCAN", "program": "dft", "energy_above_hull_meV_per_atom": 63, "magnetic_order": "none"}, "notes_on_the_results": {"notes": ["The plasma frequency is 2.26 eV at 3° from a, 1.90 along b and 1.40 at 3° from the normal to the ab plane, with a root mean square of 1.89. On their own k-mesh, these sums have 0.41 states per eV and atom at the Fermi level.", "The resistivity times λ is 32.6 × 10⁻¹⁶ Ω m² at 8° from the normal to the bc plane, 43.6 along b and 71.3 at 8° from c, with a harmonic mean of 44.4."]}, "run_times": {"this_property": ["r²SCAN single point with band energies, 5 runs (12 atoms, 180 k-points): from 16 s (bands at 88 k-points) to 33 s (bands at 595 k-points) on 16 vCPUs (AMD EPYC), summing to 1.9 min.", "BoltzTraP2, band interpolation and Boltzmann transport, 3 runs (12 atoms): from 3 s (6 bands, 88 irreducible k-points) to 3 s (7 bands, 595 irreducible k-points) on 4 vCPUs, summing to 9 s.", "Together these used 32 vCPU-minutes."]}}